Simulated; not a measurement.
{"formula": "Ca8SnBi5", "space_group": "I-4", "property": "magnetic ground state among collinear orders", "method": {"name": "r²SCAN+rVV10", "program": "dft", "known_error": "On metals with no moment on V to Ni or in an f shell in our tests, it told rightly whether a magnet has a net moment or is an antiferromagnet in 4 of 7, gave moments to 7 of 18 that have no magnetic order, and made weak magnets' moments several times too large. Its competing phases and elements may have used any of our builds. Put on one zero, their energies agreed within 0.13 meV per atom in nine of ten, but about one magnetic run in fifty ended in another state."}, "notes": ["The moments are spins alone, and a site's is that within a sphere whose radius is about 0.4 of its atom's shortest bond.", "The values with spin–orbit coupling rest on a further run, with no atom moved and the spins started along c. All the others leave it out.", "r²SCAN+rVV10 can give a metal moments that are too large, or that the real one lacks, and can choose the wrong order."], "caution": "Some of these results are doubtful; see the notes after them.", "structure": {"cell": {"a": 9.632, "c": 9.54}, "sites": [["Ca", "8g", 0.0746, 0.181, 0.3086], ["Ca", "8g", 0.0752, 0.3315, 0.9518], ["Sn", "2a", 0, 0, 0], ["Bi", "2c", 0, 0.5, 0.25], ["Bi", "8g", 0.1318, 0.2517, 0.6315]], "relaxed_in": "r²SCAN+rVV10", "starting_structure": "a calculated one from the Alexandria database"}, "values": {"magnetic_order": "antiferromagnetic", "kind_of_order_is_decided_in_this_method": true, "net_moment_μB_per_formula_unit": 0.0, "site_moments_μB": {"Sn": [0.55, -0.55]}, "with_spin_orbit": {"sizes_of_spin_moments_μB": {"Sn": 0.3}}, "without_it_on_the_same_k_points": {"sizes_of_spin_moments_μB": {"Sn": 0.53}}, "list_of_orders": [{"order": "the ground state's order (spins opposed in all of the Sn–Sn pairs at 8.30 Å)", "energy_meV_per_magnetic_atom": -49}, {"order": "spins opposed in half of the Sn–Sn pairs at 8.30 Å (0.3 μB on Sn)", "energy_meV_per_magnetic_atom": -8.6}, {"order": "no moments", "energy_meV_per_magnetic_atom": 0}]}, "ground_state": {"method": "r²SCAN+rVV10", "program": "dft", "energy_above_hull_meV_per_atom": 45}, "notes_on_the_results": {"notes": ["By their coarse meshes of k-points, the list's energies can be several meV off.", "Spins are opposed in all of the Sn–Sn pairs at 8.31 Å and in none at 9.54 Å. The spins form alternating (100) layers, 4.8 Å apart.", "This is the lowest state found from five collinear starts. The list's distances and energies, per Sn, are from rougher runs with fewer k-points, on the structure relaxed from parallel spins. With the two compared states relaxed and with the full k-points, this state lies 52 meV per Sn below the state without moments.", "The ground state's bands, in r²SCAN+rVV10, touch or overlap only slightly, and that functional can close a real gap.", "Spin–orbit coupling takes the ground state's density of states at the Fermi level from 0.12 to 0.49 per eV per atom."]}}